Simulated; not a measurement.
{"formula": "RbClO3", "space_group": "R3m", "property": "relaxed structure and ground state", "method": {"name": "revPBE", "program": "dft", "in_general": "The crystal is relaxed with density functional theory in a plane-wave PAW code, using revPBE, a GGA functional, with spin. DFT starts from a learned potential's guess (PET-MAD or PET-OMat) where that lies near the starting structure, and from the starting structure too where the guess goes far. A few collinear magnetic orders are tried wherever a moment survives, and the relaxation keeps the starting symmetry unless such an order lowers it. All this is at 0 K, for perfectly ordered crystals, without zero-point energy, spin–orbit coupling, a Hubbard U or long-range dispersion forces."}, "structure": {"cell": {"a": 6.142, "c": 10.68}, "sites": [["Rb", "3a", 0, 0, 0], ["Cl", "3a", 0, 0, 0.5019], ["O", "9b", 0.1327, 0.8673, 0.4497]], "relaxed_in": "revPBE", "starting_structure": "a measured one from the Crystallography Open Database", "before_relaxation": {"space_group": "R3m", "cell": {"a": 6.092, "c": 8.173}, "sites": [["Rb", "3a", 0, 0, 0], ["Cl", "3a", 0, 0, 0.4668], ["O", "9b", 0.1296, 0.8704, 0.3981]]}}, "values": {"volume_Å3_per_atom": 23.26, "density_g_per_cm3": 2.41, "formation_energy_eV_per_atom": -0.603, "band_gap_eV": 5.44, "least_direct_gap_eV": 5.57, "magnetic_order": "none"}, "measured": ["Measured at an unlisted temperature: a = 6.092 Å and c = 8.173 Å (Brunton, Materials Research Bulletin 8, 791, 1973; COD 1524107). The relaxed volume is 32.8% larger. In the measured cell, the relaxed fractional coordinates put every atom within 0.31 Å of its measured place."], "notes_on_the_results": {"notes": ["Relaxed RbClO₃: space group R3m, 5 atoms in the primitive cell, 23.26 Å³ per atom, 2.41 g/cm³", "Neighbours: Rb has 9 O (3 at 3.15 and 6 at 3.33 Å). Cl has 3 O at 1.52 Å. O has 1 Cl at 1.52 Å and 3 Rb (1 at 3.15 and 2 at 3.33 Å).", "DFT ends in this structure from a learned potential's guess, which lay near the starting structure.", "Formation energy: −0.603 eV per atom, from bcc Rb (space group Im-3m), Cl₂ molecules and O₂ molecules.", "Magnetism: no moments survive from a start with parallel spins.", "Band gap (revPBE): 5.44 eV, indirect, from the zone-boundary point k = (0, 0, 1.5) to Γ. The least direct gap is 5.57 eV, at the zone-boundary point k = (0, 0, 1.5). Here k is in the reciprocal axes of the conventional cell."]}, "run_times": {"this_calculation": ["revPBE single point (5 atoms, 108 k-points, spin-polarised): 5 s on 4 vCPUs (Intel Xeon).", "revPBE relaxation, 3 runs (5 atoms): from 5 s (80 k-points, 2 steps) to 9 s (108 k-points, 11 steps) on 4 vCPUs (Intel Xeon), summing to 22 s.", "revPBE single point with band energies, 2 runs (5 atoms, 80 k-points): 4 s (bands at 6 k-points) and 8 s (bands at 72 k-points) on 4 vCPUs (Intel Xeon).", "Together these used 2.6 vCPU-minutes."]}}